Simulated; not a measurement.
{"formula": "RbEu(SeO4)2", "space_group": "C2/m", "property": "magnetic ground state among collinear orders", "method": {"name": "r²SCAN", "program": "dft", "known_error": "On compounds whose moments are Eu's in our tests, it told rightly whether a magnet has a net moment or is an antiferromagnet in 40 of 65, gave a net moment to 25 of the 51 antiferromagnets, and gave moments to all 6 that have no magnetic order. Its competing phases and elements may have used any of our builds. Put on one zero, their energies agreed within 0.13 meV per atom in nine of ten, but about one magnetic run in fifty ended in another state."}, "notes": ["The moments are spins alone, and a site's is that within a sphere whose radius is about 0.4 of its atom's shortest bond.", "r²SCAN puts Eu's filled 4f levels too high, which narrows the gap of a compound of divalent Eu or closes it, and its volume can be 5% too small. It also binds trivalent Eu too weakly, by about 0.6 eV for each Eu atom beyond its usual error, in our test against measurement.", "Beside the open 4f shell of trivalent Ce, Eu or Yb, the gap in r²SCAN usually opens at the 4f levels, and was 4 to 8 times too narrow in our tests on five oxides."], "caution": "Some of these results are doubtful; see the notes after them.", "structure": {"cell": {"a": 8.916, "b": 5.832, "c": 8.615, "beta": 93.6}, "sites": [["Rb", "2a", 0, 0, 0], ["Eu", "2c", 0, 0, 0.5], ["Se", "4i", 0.3785, 0, 0.7194], ["O", "4i", 0.2498, 0, 0.5729], ["O", "4i", 0.3116, 0, 0.8893], ["O", "8j", 0.0165, 0.2695, 0.3025]], "relaxed_in": "r²SCAN", "starting_structure": "a guess, made by putting other elements into another crystal's structure, and relaxing or resizing it with learned potentials"}, "values": {"magnetic_order": "ferromagnetic", "kind_of_order_is_decided_in_this_method": false, "net_moment_μB_per_formula_unit": 6.0, "magnetisation_T": 0.31, "site_moments_μB": {"Eu": 5.95}, "list_of_orders": [{"order": "parallel spins", "energy_meV_per_magnetic_atom": 0}, {"order": "spins opposed in none of the Eu–Eu pairs at 5.33 Å and all at 8.62 Å", "energy_meV_per_magnetic_atom": 0.0}, {"order": "spins opposed in half of the Eu–Eu pairs at 5.33 Å and all at 8.62 Å", "energy_meV_per_magnetic_atom": 0.1}, {"order": "spins opposed in half of the Eu–Eu pairs at 5.33 Å and none at 8.62 Å", "energy_meV_per_magnetic_atom": 0.1}, {"order": "spins opposed in all of the Eu–Eu pairs at 5.33 Å and all at 8.62 Å", "energy_meV_per_magnetic_atom": 0.4}]}, "ground_state": {"method": "r²SCAN", "program": "dft", "energy_above_hull_meV_per_atom": 0}, "notes_on_the_results": {"notes": ["By their coarse meshes of k-points, the list's energies can be several meV off.", "The lowest orders that were compared lie within 1 meV per magnetic atom of each other, so in this method the crystal would order only below about 10 K, if at all, unless other pairs of spins couple more strongly.", "Its Eu has a moment of about 6 μB, which marks it as trivalent, or nearly so. The real trivalent ion has no moment in its ground state, since its orbital moment, which is left out here, cancels its spin. r²SCAN also puts its one empty majority-spin 4f level at or just above the Fermi level, which closes any real gap or makes it far too narrow.", "The magnetic order is undecided, since the lowest states are too close to rank with confidence. One of them has opposed spins and no net moment, and the values are for another.", "This is the lowest state found from six collinear starts. The list's distances and energies, per Eu, are from rougher runs with fewer k-points, on the structure relaxed from parallel spins. With the full k-points, and relaxed only where that promised a gain, the best other state lies within 0.1 meV per Eu of it. In the rougher runs, an opposed order at +0.4 meV per Eu has a gap in r²SCAN that is 0.10 eV wider than parallel spins'. The list leaves out further states, from +0.4 up."]}}